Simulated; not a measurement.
{"series": "Al(CH2CHCH2)(N(CH3)2)* → Al(N(CH3)2)* + CH2CHCH2*, on the clean faces of conductors", "what_changes": "the face", "about": "These values are gathered from the members' own records, and the series may have further members that aren't given here. A pair of members is compared in the methods that have both. The methods disagree on it if two put it in opposite orders, each by more than any stated margin, and it's otherwise too close to tell if one is within that margin. Signs are counted likewise. A percentage is null where the mean size is within the margin. Agreement between methods doesn't show that they're right.", "quantities": [{"quantity": "the reaction's energy, in eV", "methods_and_checks": ["Plane-wave PAW DFT. rev-vdW-DF2 made the structures and vibrations, from starts that learned potentials proposed, and r²SCAN+rVV10, optB88-vdW and RPBE are single points on those structures. optB88-vdW is close kin to rev-vdW-DF2, so their agreement shows little, and RPBE has no dispersion, so it binds large fragments too weakly. A star marks what is adsorbed. Each fragment is alone in its cell on a clean face, where a film that grows is crowded and rough. Energies are electronic, with no zero-point energy unless they say so. Against 9 binding energies of H, O and small molecules on Ru, Rh and Ir, derived from measurements, the mean absolute error was 0.33 eV (29% of the mean size) in rev-vdW-DF2, 0.49 (43%) in r²SCAN+rVV10, 0.33 (29%) in optB88-vdW and 0.29 (25%) in RPBE. In rev-vdW-DF2, all of them were too strong. RPBE's error is mostly that of NH₃ and two alkanes, which it binds too weakly or not at all. In rev-vdW-DF2, 7 differences between them of over 0.2 eV (0.61 on average) were 25% off, and 100% had the right sign. So rev-vdW-DF2 missed our pass mark (0.2 eV and 25%, with differences under 50% off and 85% right in sign). Trends between faces are barely tested. No measured case had a halogen, a precursor or a large ligand, or was on Mo or a compound. In all 26 whole reactions that were checked against tabulated enthalpies (of metal halides, carbonyls and RuO₄), all four methods put the way from the gaseous precursor to the film too far uphill, by a mean 1.6 to 1.9 eV a molecule (47% to 57% of the mean size). Their spread doesn't show this error, and how it's shared among the steps is unknown."], "members": [{"member": "CoAl(110)", "rev-vdW-DF2": -0.28, "r²SCAN+rVV10": -0.32, "optB88-vdW": -0.24, "RPBE": -0.66}, {"member": "IrAl(110)", "rev-vdW-DF2": -0.38, "r²SCAN+rVV10": -0.48, "optB88-vdW": -0.26, "RPBE": -0.71}, {"member": "NiAl(100)", "rev-vdW-DF2": -0.46, "r²SCAN+rVV10": -0.46, "optB88-vdW": -0.45, "RPBE": -0.46}, {"member": "NiAl(110)", "rev-vdW-DF2": 0.56, "r²SCAN+rVV10": 0.47, "optB88-vdW": 0.68, "RPBE": 0.36}, {"member": "Ni₂Al₃(10-11)", "rev-vdW-DF2": 0.08, "r²SCAN+rVV10": 0.15, "optB88-vdW": 0.07, "RPBE": 0.1}, {"member": "RhAl(110)", "rev-vdW-DF2": -0.2, "r²SCAN+rVV10": -0.27, "optB88-vdW": -0.06, "RPBE": -0.45}]}, {"quantity": "the barrier, as the rise from the reactants to the highest of them, the top and the products, in eV"}]}